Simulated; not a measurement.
{"formula": "CrZrSe4", "space_group": "P2/m", "property": "magnetic moments under pressure", "method": {"name": "r²SCAN+rVV10, from cells of slightly less and more volume with the shape and atoms relaxed, at 0 K", "program": "dft", "known_error": "In our tests of r²SCAN on three strongly magnetic metals, the net moment's fall with pressure was within 12% of the measured one in two of them, but three times too small in YFe₂, and in 29 crystals whose d ln m/d ln V was 1 or more, another meta-GGA found no magnetic order in half, and typically differed by a factor of two in the rest."}, "notes": ["Its molecules, chains or layers are only weakly bound to one another, so the modulus, and any slope per GPa, is rough.", "The remaining notes are on the crystal's structure and ground state.", "Without a U, r²SCAN+rVV10 can turn an insulating sulfide or selenide with moments into a metal, as r²SCAN did GaV₄S₈ in our tests, though most such metals had no gap in HSE06 either.", "r²SCAN+rVV10 can give a metal moments that are too large, or that the real one lacks, and can choose the wrong order."], "values": {"log_moment_slope_with_log_volume": 0.3, "hydrostatic_bulk_modulus_GPa": 37.3}, "structure": {"cell": {"a": 6.226, "b": 3.681, "c": 5.964, "beta": 89.8}, "sites": [["Cr", "1a", 0, 0, 0], ["Zr", "1e", 0.5, 0.5, 0], ["Se", "2m", 0.3225, 0, 0.7352], ["Se", "2n", 0.1458, 0.5, 0.2483]], "relaxed_in": "r²SCAN+rVV10", "starting_structure": "a calculated one from the Alexandria database"}, "ground_state": {"method": "r²SCAN+rVV10", "program": "dft", "energy_above_hull_meV_per_atom": 88, "magnetic_order": "ferromagnetic"}, "notes_on_the_results": {"notes": ["With 2% less and more volume (steps of 0.02 in ln V), and the shape and atoms relaxed, in the same magnetic order, the pressure changes by +0.81 and −0.68 GPa, which is a bulk modulus of 37.3 GPa. Each 1% of volume changes a by 0.18%, b by 0.18% and c by 0.65%, and the angles too.", "The integral of the spin density's size, which is 0.63 μB per atom, changes by −0.64% when squeezed and by +0.57% when stretched, so d ln m/d ln V is 0.30. The net moment changes by −0.007 and +0.007 μB per formula unit."]}, "run_times": {"this_property": ["r²SCAN+rVV10 relaxation in a fixed cell, 9 runs (6 atoms, 640 k-points, spin-polarised): from 16 s (3 steps) to 46 s (4 steps) on 16 vCPUs, summing to 4.5 min."]}}